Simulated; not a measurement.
{"material": "ZrSSe (Se–Zr–S from the bottom) on HfSe₂, parallel", "series": ["One layer on HfSe₂, parallel, on a common lattice: the upper layer changes", "ZrSSe (Se–Zr–S from the bottom) on one layer, parallel, on a common lattice: the lower layer changes"], "method": "Plane-wave PAW DFT in VASP, with static nuclei and a dipole correction, for a free-standing stack. It's relaxed in r²SCAN+rVV10 at 380 eV and 12×12 k-points, and again in each of rev-vdW-DF2, optB86b-vdW and LDA, on that method's own lattice. The layers are strained to one lattice, at which their tensions cancel, so there is no moiré. HSE06-D3(BJ) gives single points on the r²SCAN+rVV10 structures, at 350 eV and 9×9 k-points. Levels are generalised Kohn–Sham ones, on the mesh and the lines of symmetry, or for HSE06 on its mesh and at the main method's edges and valleys. Spin–orbit coupling is left out unless it's named, and starts with spin were tried in r²SCAN+rVV10. Each layer's type of structure is assumed, and it may never have been made in that form. The whole upper layer is shifted along the cell's long diagonal, and at each shift only its mean place in the plane is held. Each stacking keeps its symmetry, which in the hollows is threefold. Barriers and stresses are read from a Fourier series through those energies and slopes. Real bilayers switch by moving their walls, so the barrier gives no coercive field. Where a gap is closed, or so small that the smearing lets charge cross it, those k-points are too few. So unless a doubt says otherwise, the levels there, and any step and moved electrons, are from single points with 30×30 k-points and a smearing of 0.01 eV. Two hollows whose steps are subtracted share those settings. A stacking's energy is also from those points if both it and the first hollow have one. The structures, modes, binding energies, sliding curves and barriers keep the usual settings. The FFT grids are set by hand, so that compared runs share them, and VASP warns wherever one is under its accurate size.", "definitions": "In the eclipsed stacking the facing anions lie over each other, and the hollow ones are a third and two thirds of the cell's long diagonal from it. A stacking's letters are its planes' sites from the bottom, with capitals for the anions and a space between layers. Two layers are parallel if the sites run the same way from the first plane of each to its second. The binding energy is against the layers alone on the same lattice, per area of one interface, and a spacing is between the facing planes of atoms. The potential's step is the electrostatic potential in the vacuum above less that below, and so is positive where the dipole points up. An electron's vacuum level is that much higher below than above. The polarisation is the dipole per area, which is ε₀ times the step. The moved electrons are those that cross the middle of a gap as the layers are put together.", "known_errors": ["Against measurements, r²SCAN+rVV10's mean absolute error, as a share of their mean, is 16% for the steps of BN's and four dichalcogenides' parallel stacks of 2 to 6 layers (chiefly Wang et al., arXiv:2108.07659, and Cao et al., arXiv:2407.20303; 14 values, mostly too low; 18% in changes between like cases, with 13 of 16 the right way; mark met); 2.8% for a BN bilayer's steps up to 1.7 GPa (arXiv:2609.30491; 5 values, mostly too high; 13% in changes between like cases, with 10 of 10 the right way; mark met); 6% for the splittings at K between the layers of WSe₂ (2 values; 36% in changes between like cases, with 1 of 1 the right way; mark met); 7% for bilayers' shear modes (10 values, mostly too low; 29% in changes between like cases, with 4 of 4 the right way; mark met); 6% for their breathing modes (7 values, mostly too low; 48% in changes between like cases, with 5 of 5 the right way; mark met); 51% for a shear wall's width in WS₂ (Weston et al., arXiv:1911.12664, who don't define it; 1 value, too high; mark missed); 0.3% for hexagonal layers' lattice constants, against their bulk crystals' (11 values, mostly too high; 2.2% in changes between like cases, with 53 of 53 the right way; mark met); 1.6% for the distances between layers' middles, against their bulk crystals' (13 values, mostly too high; 3.4% in changes between like cases, with 67 of 67 the right way; mark met). The marks are our own, and were set beforehand.", "Barriers and binding energies weren't checked against measurements. In an early sample of these bilayers, the bridge's energy differs from the RPA's by 6% (40 cases, and 30% at worst) in r²SCAN+rVV10, and by 77% (40 cases, mostly above, and 124% at worst) in HSE06-D3(BJ). Neither the RPA nor HSE06-D3(BJ) has its own spacings, on which that energy depends steeply.", "The LDA has no long-range dispersion. Its binding energies in an early sample of bilayers differ from r²SCAN+rVV10's by 34% (144 cases, mostly below, and 50% at worst).", "In an early sample, Quantum ESPRESSO differs from VASP by 7% (47 cases, mostly below, and at worst −9.9 against +1.9 mV) in the step, and 11% (56 cases, mostly below, and 18% at worst) in the bridge's energy. Each such percentage is the sum of the differences' sizes over the sum of the values'. A later case can differ by more than the sample's worst.", "A Janus layer's own step differs between the codes through Quantum ESPRESSO's potentials, which were made for PBE. In one MoSSe layer its step is 11% under VASP's with PseudoDojo's and 5% over with SG15's, while harder potentials move VASP's by under 2%.", "Band edges and gaps weren't checked against measurements. These methods' gaps, HSE06's included, are usually under a free layer's quasiparticle gap."], "doubts": ["Some of these results are doubtful; see the notes after them."], "layers_from_the_bottom": [{"layer": "HfSe₂", "structure": "octahedral (T)", "r²SCAN+rVV10": {"own_lattice_constant_A": 3.748, "strain_percent": -0.2, "size_of_its_own_step_V": 0.0}}, {"layer": "ZrSSe (Se–Zr–S from the bottom)", "structure": "octahedral (T)", "r²SCAN+rVV10": {"own_lattice_constant_A": 3.733, "strain_percent": 0.21, "size_of_its_own_step_V": 0.076}}], "symmetry": "The two hollow stackings aren't related by symmetry, so they can differ in energy, and their dipoles needn't be opposite.", "lattice_constant_A": {"r²SCAN+rVV10": 3.741, "rev-vdW-DF2": 3.723, "optB86b-vdW": 3.718, "LDA": 3.666}, "binding_energy_in_the_lower_hollow_meV_per_A2": {"r²SCAN+rVV10": 17.68, "LDA": 14.67}, "stackings": {"first hollow": {"sites": "AbC AbC", "spacing_A": {"r²SCAN+rVV10": 3.102, "rev-vdW-DF2": 2.99, "optB86b-vdW": 2.997, "LDA": 2.823}, "potential's_step_mV": {"r²SCAN+rVV10": 34.6, "rev-vdW-DF2": -7.3, "optB86b-vdW": -13.4, "LDA": 2.6, "HSE06-D3(BJ)": 35.5}, "upward_force_left_on_the_upper_layer_eV_per_A_per_cell": {"HSE06-D3(BJ)": -0.134}, "electrons_moved_up_1e12_per_cm2": {"r²SCAN+rVV10": [1.16]}, "shear_mode_of_rigid_layers_per_cm": {"r²SCAN+rVV10": 16.9, "optB86b-vdW": 18.2, "LDA": 20.7}, "breathing_mode_of_rigid_layers_per_cm": {"r²SCAN+rVV10": 31.1, "rev-vdW-DF2": 33.1, "optB86b-vdW": 32.7, "LDA": 37.5}, "gap_eV": {"r²SCAN+rVV10": 0.719, "LDA": 0.141, "HSE06": 1.087}, "valence_and_conduction_edges_against_the_vacuum_above_eV": {"r²SCAN+rVV10": [-5.858, -5.139], "LDA": [-5.559, -5.417], "HSE06": [-6.047, -4.96]}, "their_places": {"r²SCAN+rVV10": ["Γ, with 99% and 1% on the layers from the bottom", "M, with 4% and 96% on the layers from the bottom"], "rev-vdW-DF2 with spin–orbit coupling": ["Γ, with 98% and 2% on the layers from the bottom", "M, with 7% and 93% on the layers from the bottom"], "HSE06": ["Γ, with 99% and 1% on the layers from the bottom", "M, with 5% and 95% on the layers from the bottom"]}}, "second hollow": {"sites": "AbC BcA", "energy_over_the_first_hollow_meV_per_cell": {"r²SCAN+rVV10": 24.61, "LDA": 49.91, "HSE06-D3(BJ)": 41.9}, "spacing_A": {"r²SCAN+rVV10": 3.259, "rev-vdW-DF2": 3.179, "optB86b-vdW": 3.184, "LDA": 3.061}, "potential's_step_mV": {"r²SCAN+rVV10": 54.4, "rev-vdW-DF2": 18.4, "optB86b-vdW": 11.6, "LDA": 35.3, "HSE06-D3(BJ)": 53.0}, "upward_force_left_on_the_upper_layer_eV_per_A_per_cell": {"HSE06-D3(BJ)": -0.123}, "electrons_moved_up_1e12_per_cm2": {"r²SCAN+rVV10": [0.62]}, "shear_mode_of_rigid_layers_per_cm": {"r²SCAN+rVV10": 10.6, "optB86b-vdW": 10.0, "LDA": 8.2}, "breathing_mode_of_rigid_layers_per_cm": {"r²SCAN+rVV10": 29.6, "rev-vdW-DF2": 30.4, "optB86b-vdW": 30.3, "LDA": 31.6}, "gap_eV": {"r²SCAN+rVV10": 0.673, "LDA": 0.062, "HSE06": 1.039}, "valence_and_conduction_edges_against_the_vacuum_above_eV": {"r²SCAN+rVV10": [-5.825, -5.151], "LDA": [-5.499, -5.437], "HSE06": [-6.018, -4.979]}, "their_places": {"r²SCAN+rVV10": ["Γ, with 99% and 1% on the layers from the bottom", "M, with 10% and 90% on the layers from the bottom"], "rev-vdW-DF2 with spin–orbit coupling": ["Γ, with 99% and 1% on the layers from the bottom", "M, with 15% and 85% on the layers from the bottom"], "HSE06": ["Γ, with 99% and 1% on the layers from the bottom", "M, with 16% and 84% on the layers from the bottom"]}}, "bridge": {"sites": "midway between the hollows", "energy_over_the_first_hollow_meV_per_cell": {"r²SCAN+rVV10": 26.7, "LDA": 42.11, "HSE06-D3(BJ)": 43.88}, "spacing_A": {"r²SCAN+rVV10": 3.269, "LDA": 3.039}, "potential's_step_mV": {"r²SCAN+rVV10": 45.5, "LDA": 21.6, "HSE06-D3(BJ)": 45.0}, "upward_force_left_on_the_upper_layer_eV_per_A_per_cell": {"HSE06-D3(BJ)": -0.122}}, "eclipsed": {"sites": "AbC CaB", "energy_over_the_first_hollow_meV_per_cell": {"r²SCAN+rVV10": 82.6, "LDA": 92.11, "HSE06-D3(BJ)": 137.99}, "spacing_A": {"r²SCAN+rVV10": 3.725, "rev-vdW-DF2": 3.612, "optB86b-vdW": 3.615, "LDA": 3.488}, "potential's_step_mV": {"r²SCAN+rVV10": 48.9, "rev-vdW-DF2": 15.0, "optB86b-vdW": 8.5, "LDA": 32.8, "HSE06-D3(BJ)": 47.4}, "upward_force_left_on_the_upper_layer_eV_per_A_per_cell": {"HSE06-D3(BJ)": -0.109}}}, "sliding_between_the_hollows": {"change_in_the_step_from_the_first_to_the_second_mV": {"r²SCAN+rVV10": 19.8, "rev-vdW-DF2": 25.7, "optB86b-vdW": 25.0, "LDA": 32.7, "HSE06-D3(BJ)": 17.5}, "half_the_change_in_polarisation_pC_per_m": {"r²SCAN+rVV10": 0.088, "rev-vdW-DF2": 0.114, "optB86b-vdW": 0.111, "LDA": 0.145, "HSE06-D3(BJ)": 0.077}, "methods_agree_on_that_change's_sign": "yes", "methods_agree_on_the_lower_hollow": "yes", "barrier_from_the_lower_hollow_meV_per_cell": {"r²SCAN+rVV10": 28.95, "LDA": 50.86}, "barrier_from_the_lower_hollow_meV_per_A2": {"r²SCAN+rVV10": 2.389, "LDA": 4.37}, "barrier_from_the_higher_hollow_meV_per_cell": {"r²SCAN+rVV10": 4.35, "LDA": 0.97}, "largest_shear_stress_out_of_the_lower_hollow_MPa": {"r²SCAN+rVV10": 457.0, "LDA": 741.0}}, "r²SCAN+rVV10_along_the_long_diagonal": {"shift_from_the_eclipsed_stacking_A": [0.0, 1.08, 2.16, 2.7, 3.24, 3.779, 4.319, 5.399], "energy_meV_per_cell": [82.6, 53.43, 0.0, 12.67, 26.7, 28.23, 24.61, 57.18], "spacing_A": [3.725, 3.468, 3.102, 3.175, 3.269, 3.283, 3.259, 3.5], "potential's_step_mV": [48.9, 43.8, 34.6, 37.7, 45.5, 51.4, 54.4, 47.5]}, "r²SCAN+rVV10_structure_in_the_first_hollow": {"cell_A": [[3.2396, -1.8704, 0.0], [3.2396, 1.8704, 0.0], [0.0, 0.0, 24.0]], "fractional_positions": {"Se": "0.0000 0.0000 0.3077; 0.6667 0.6667 0.4379; 0.0000 0.0000 0.5672", "Hf": "0.3333 0.3333 0.3728", "Zr": "0.3333 0.3333 0.6346", "S": "0.6667 0.6667 0.6923"}}, "notes_on_the_results": {"doubts": ["In rev-vdW-DF2 with spin–orbit coupling and LDA the gap in the first hollow is under 0.15 eV, or closed (bands that overlap can show as a negative gap, or as a small positive one). So small a gap is rough, since the k-mesh and the smearing can move it by a few hundredths of an eV or more.", "In rev-vdW-DF2 with spin–orbit coupling and LDA the gap in the second hollow is under 0.15 eV, or closed (bands that overlap can show as a negative gap, or as a small positive one). So small a gap is rough, since the k-mesh and the smearing can move it by a few hundredths of an eV or more."]}, "run_times": ["r²SCAN+rVV10 relaxation in VASP, 15 runs (3 to 6 atoms): 58 to 512 s each on 8 vCPUs (AMD EPYC, Intel Xeon).", "r²SCAN+rVV10 relaxation in VASP, 6 runs (6 atoms): 309 to 591 s each on 16 vCPUs (AMD EPYC, Intel Xeon).", "r²SCAN+rVV10 single point and bands in VASP, 2 runs (6 atoms): 133 to 208 s each on 16 vCPUs (AMD EPYC, Intel Xeon).", "r²SCAN+rVV10 single points in VASP, 2 runs (6 atoms): 453 to 616 s each on 8 vCPUs (AMD EPYC).", "rev-vdW-DF2 relaxation in VASP, 18 runs (3 to 6 atoms): 28 to 677 s each on 8 vCPUs (AMD EPYC, Intel Xeon).", "rev-vdW-DF2 single point and bands in VASP, 2 runs (6 atoms): 85 to 144 s each on 8 vCPUs (AMD EPYC).", "rev-vdW-DF2 single point and bands with spin–orbit coupling in VASP, 2 runs (6 atoms): 361 to 561 s each on 16 vCPUs (AMD EPYC).", "rev-vdW-DF2 single points in VASP, 2 runs (6 atoms): 345 to 683 s each on 8 vCPUs (AMD EPYC).", "rev-vdW-DF2 single point and bands with spin–orbit coupling in VASP (6 atoms): 3,001 s on 32 vCPUs (Intel Xeon).", "optB86b-vdW relaxation in VASP, 18 runs (3 to 6 atoms): 36 to 654 s each on 8 vCPUs (AMD EPYC, Intel Xeon).", "optB86b-vdW single point and bands in VASP, 2 runs (6 atoms): 185 to 213 s each on 8 vCPUs (AMD EPYC).", "optB86b-vdW single points in VASP, 2 runs (6 atoms): 225 to 341 s each on 8 vCPUs (AMD EPYC).", "LDA relaxation in VASP, 18 runs (3 to 6 atoms): 27 to 759 s each on 8 vCPUs (AMD EPYC, Intel Xeon).", "LDA single point and bands in VASP, 2 runs (6 atoms): 105 to 194 s each on 8 vCPUs (AMD EPYC).", "LDA single point and bands in VASP, 2 runs (6 atoms): 48 to 59 s each on 32 vCPUs (AMD EPYC).", "LDA single points in VASP, 2 runs (6 atoms): 160 to 176 s each on 8 vCPUs (AMD EPYC).", "LDA single points in VASP (6 atoms): 146 s on 32 vCPUs (Intel Xeon).", "HSE06-D3(BJ) single point in VASP, 4 runs (6 atoms): 759 to 2,098 s each on 32 vCPUs (AMD EPYC).", "r²SCAN+rVV10 single points with spin in VASP, 2 runs (6 atoms): 366 to 533 s each on 8 vCPUs (AMD EPYC).", "r²SCAN+rVV10 single points of the layers, together and alone, in VASP, 2 runs (6 atoms): 230 to 254 s each on 8 vCPUs (AMD EPYC)."]}